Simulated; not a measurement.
{"subject": "Diffusion of Ni in place of Al, with one Al vacancy, along the Σ5 (310)[001] symmetric tilt boundary of IrAl (CsCl type)", "series": ["Vacancies, alone or with a guest, diffusing along the Σ5 (310)[001] symmetric tilt boundary of IrAl (CsCl type), in which the moving element changes", "Diffusion of Ni in place of Al, with one Al vacancy, along grain boundaries of IrAl (CsCl type), in which the boundary changes"], "method": "Plane-wave PAW r²SCAN, at a cutoff of 570 eV, with no spin–orbit coupling, zero-point energy, tunnelling or entropy. The periodic cell has 156 sites and one defect, 9.0 Å from its images. Its size is fixed, as are the atoms at its second boundary, 12.8 Å away. The perfect crystal's cell has 128 sites, and meshes that are about as dense. The perfect crystal's lowest form was also relaxed in r²SCAN in a cell of 432 sites. That changes its lowest energy by -0.22 eV in r²SCAN, and the segregation energies count from there. PBEsol and RPBE take r²SCAN's change. The perfect crystal's barriers are still the smaller cell's. A learned potential proposed the defect's forms and the hops between them, some of several atoms at once, within about 4.5 Å of the boundary. An optimiser of ours then relaxed on r²SCAN's forces the forms that might be lowest, and the forms and saddles of the lowest routes, aiming at 0.03 eV/Å, on 4 k-points and with a Gaussian smearing of 0.25 eV. It passed by those of the host's hops that the potential, corrected by the case's DFT results, put about 0.3 eV or more under their route's top. For some lesser hop it found only a path that stays under the route's top, and no saddle. Hops in which atoms pass from site to site in a ring round the cell, or that take an antisite about half its width from the rest of the defect, were left out. Each relaxed hop was traced from end to end, in steps that move no atom by more than about 1 Å, so a short one may have no points but its ends and its top. No frequencies were calculated. Each energy is a single point on 26 k-points, with a search for lower electronic states, extrapolated from a smearing of 0.15 eV. There the program solves a few k-points and interpolates to the rest, and the search's trials take a coarser mesh. The other methods are such single points on r²SCAN's deciding structures, on 26 k-points, scaled to their own volume of IrAl: PBEsol (360 eV, lengths × 0.9984) and RPBE (360 eV, lengths × 1.0128). Lengths, charges and moments are r²SCAN's. A route is a chain of hops that carries Ni on without end, at least partly along the named direction, and its migration barrier is its highest point over that defect's lowest form. A guest and its vacancy or extra atom travel together, within about half the cell's width, so routes on which they part are left out. Of the host's atoms only Al was sent from site to site, so forms and routes with antisites weren't sought, though any that turned up count. They could raise or lower the barrier. Each migration barrier counts from the lowest state in its own cell, so where the boundary binds the mover it can have a higher one than the crystal and still carry more.", "known_errors": "In random cases without a gap, a second search, twice as hard and on another potential, changed the easiest direction's value by 0.03 eV on average (2% of the mean value), and by over 0.1 eV in 4 of 32, and the other direction's by 0.02 eV on average (1% of the mean value), and by over 0.1 eV in 3 of 32. In tests, mostly of metals' grain boundaries, a new search in a cell of about twice the area changed the easiest direction's value by 0.15 eV on average (8% of the mean value), and by over 0.1 eV in 7 of 12, and the other direction's by 0.13 eV on average (6% of the mean value), and by over 0.1 eV in 3 of 11. One ordered boundary or interface at 0 K isn't a real one, which is more disordered and has many routes. Perfect IrAl is barely stable against vacancies, and in r²SCAN slightly unstable. ", "lab_check": "Too few measurements could be compared to pass or fail our migration barriers in conducting compounds. The mean error of r²SCAN was 1.56 eV for 3 loosely measured activation energies of guests in films of TiN (205% of their size, with all of ours too high). Such measurements disagree widely, and a film may have open gaps between its grains.", "clean_boundary": {"method": "r²SCAN", "crystal": "CsCl type", "sigma": 5, "disorientation_deg": 36.87, "energy_J_m2": 1.369, "excess_volume_A": 0.5, "work_of_separation_J_m2": 3.67, "roomiest_hole_radius_A": 2.25, "roomiest_hole_radius_in_the_bulk_A": 1.67, "repeat_in_coincidence_cells": 1, "found_by": "A search of 1,011 trials on interatomic potentials, ranked by the learned PET-MAD, varied the grains' slide, the boundary's number of atoms and its repeat, at the crystal's composition. r²SCAN relaxed the lowest candidates, and this is the lowest of those that ended soundly, or the simplest that ties with it."}, "doubts": ["Some of these results are doubtful; see the notes after them."], "in_the_perfect_crystal": [{"defect": "Ni in place of Al, with one Al vacancy", "searched": {"PET-MAD": {"starts": 20, "forms": 5, "paths": 5}, "r²SCAN": {"forms": 5, "paths": 2}}, "forms": [{"form": "A", "Ni": {"neighbours_A": {"Ir": [2.6, 2.6, 2.6, 2.61, 2.61, 2.61, 2.61, 2.61], "Al": [2.95, 2.95, 2.95, 2.96, 2.97, 2.98]}, "next_atom_beyond_those_A": 4.22, "Voronoi_volume_A3": 13.4, "from_the_nearest_Al_site_A": 0.0, "Bader_charge_e": 0.33, "moment_muB": 0.88}, "emptiest_Al_site_before_it_was_emptied": {"neighbours_A": {"Ir": [2.59, 2.59, 2.59, 2.59, 2.59, 2.59, 2.59, 2.59], "Al": [2.99, 2.99, 2.99, 2.99, 2.99, 2.99]}, "next_atom_beyond_those_A": 4.23, "Voronoi_volume_A3": 13.4}, "nearest_atom_to_that_site_now_A": 2.59, "Ni_to_that_A": 6.69, "over_the_lowest_form_eV": {"r²SCAN": 0.0}}, {"form": "B", "Ni": {"neighbours_A": {"Ir": [2.58, 2.6, 2.61, 2.61, 2.61, 2.61, 2.62, 2.63], "Al": [2.94, 2.94, 2.94, 2.97, 2.97, 2.97]}, "next_atom_beyond_those_A": 4.21, "Voronoi_volume_A3": 13.5, "from_the_nearest_Al_site_A": 0.03, "Bader_charge_e": 0.34, "moment_muB": 0.89}, "emptiest_Al_site_before_it_was_emptied": {"neighbours_A": {"Ir": [2.59, 2.59, 2.59, 2.59, 2.59, 2.59, 2.59, 2.59], "Al": [2.99, 2.99, 2.99, 2.99, 2.99, 2.99]}, "next_atom_beyond_those_A": 4.23, "Voronoi_volume_A3": 13.4}, "nearest_atom_to_that_site_now_A": 2.58, "Ni_to_that_A": 5.16, "over_the_lowest_form_eV": {"r²SCAN": 0.07}}, {"form": "C", "Ni": {"neighbours_A": {"Ir": [2.59, 2.6, 2.6, 2.6, 2.6, 2.6, 2.6, 2.6], "Al": [2.95, 2.95, 2.95, 2.96, 3.03, 3.03]}, "next_atom_beyond_those_A": 4.22, "Voronoi_volume_A3": 13.4, "from_the_nearest_Al_site_A": 0.0, "Bader_charge_e": 0.33, "moment_muB": 0.9}, "emptiest_Al_site_before_it_was_emptied": {"neighbours_A": {"Ir": [2.59, 2.59, 2.59, 2.59, 2.59, 2.59, 2.59, 2.59], "Al": [2.99, 2.99, 2.99, 2.99, 2.99, 2.99]}, "next_atom_beyond_those_A": 4.23, "Voronoi_volume_A3": 13.4}, "nearest_atom_to_that_site_now_A": 2.59, "Ni_to_that_A": 5.99, "over_the_lowest_form_eV": {"r²SCAN": 0.07}}, {"form": "D", "Ni": {"neighbours_A": {"Ir": [2.57, 2.57, 2.57, 2.57, 2.62, 2.62, 2.62, 2.63], "Al": [2.94, 2.94, 2.94, 2.94, 3.0]}, "next_atom_beyond_those_A": 4.16, "Voronoi_volume_A3": 13.6, "from_the_nearest_Al_site_A": 0.03, "Bader_charge_e": 0.34, "moment_muB": 0.94}, "emptiest_Al_site_before_it_was_emptied": {"neighbours_A": {"Ir": [2.59, 2.59, 2.59, 2.59, 2.59, 2.59, 2.59, 2.59], "Al": [2.99, 2.99, 2.99, 2.99, 2.99, 2.99]}, "next_atom_beyond_those_A": 4.23, "Voronoi_volume_A3": 13.4}, "nearest_atom_to_that_site_now_A": 2.58, "Ni_to_that_A": 2.96, "over_the_lowest_form_eV": {"r²SCAN": 0.25}}], "main_hops": [{"hop": 1, "between_forms": ["D", "D"], "atoms_that_move_A": [["Ni", 2.93]], "Ni_at_the_top": {"neighbours_A": {"Ir": [2.33, 2.33, 2.33, 2.33]}, "next_atom_beyond_those_A": 3.28, "Voronoi_volume_A3": 17.4, "Bader_charge_e": 0.31, "moment_muB": 0.95}, "top_over_its_two_ends_eV": {"r²SCAN": [2.56, 2.56]}, "top_over_the_lowest_form_eV": {"r²SCAN": 2.8}}], "lowest_route_in_any_direction": {"hops_in_a_repeat": 5, "repeat_A": 2.99, "highest_hop": 1, "migration_barrier_eV": {"r²SCAN": 2.8, "PBEsol": 3.02, "RPBE": 2.7}}}], "at_the_boundary": [{"defect": "Ni in place of Al, with one Al vacancy", "searched": {"PET-MAD": {"starts": 91, "forms": 112, "paths": 243}, "r²SCAN": {"forms": 29, "paths": 21, "further_tops_looked_at": 12}}, "forms": [{"form": "A", "Ni": {"height_A": 1.13, "neighbours_A": {"Al": [2.28, 2.89, 2.92, 2.94, 2.95, 3.01], "Ir": [2.58, 2.6, 2.6, 2.63, 2.67, 2.68]}, "next_atom_beyond_those_A": 3.91, "Voronoi_volume_A3": 14.1, "from_the_nearest_Al_site_A": 0.18, "moment_muB": 0.41}, "emptiest_Al_site_before_it_was_emptied": {"height_A": 1.3, "neighbours_A": {"Ir": [2.52, 2.52, 2.55, 2.55, 2.64, 2.64], "Al": [2.6, 2.88, 2.92, 2.99, 2.99, 3.11]}, "next_atom_beyond_those_A": 3.96, "Voronoi_volume_A3": 14.5}, "nearest_atom_to_that_site_now_A": 2.25, "Ni_to_that_A": 3.84, "over_the_lowest_form_eV": {"r²SCAN": 0.0}}, {"form": "B", "Ni": {"height_A": 1.17, "neighbours_A": {"Al": [2.29, 2.88, 2.92, 2.99, 3.04], "Ir": [2.56, 2.57, 2.61, 2.61, 2.72, 2.73]}, "next_atom_beyond_those_A": 3.57, "Voronoi_volume_A3": 14.8, "from_the_nearest_Al_site_A": 0.14, "moment_muB": 0.53}, "emptiest_Al_site_before_it_was_emptied": {"height_A": 1.3, "neighbours_A": {"Ir": [2.52, 2.52, 2.55, 2.55, 2.64, 2.64], "Al": [2.6, 2.88, 2.92, 2.99, 2.99, 3.11]}, "next_atom_beyond_those_A": 3.96, "Voronoi_volume_A3": 14.5}, "nearest_atom_to_that_site_now_A": 2.19, "Ni_to_that_A": 2.95, "over_the_lowest_form_eV": {"r²SCAN": 0.24}}, {"form": "C", "Ni": {"height_A": 0.46, "neighbours_A": {"Al": [2.29, 2.29, 2.76, 2.76], "Ir": [2.34, 2.55, 2.73, 2.86]}, "next_atom_beyond_those_A": 3.71, "Voronoi_volume_A3": 15.8, "from_the_nearest_Al_site_A": 1.79, "Bader_charge_e": -0.62, "moment_muB": 0.19}, "emptiest_Al_site_before_it_was_emptied": {"height_A": 1.3, "neighbours_A": {"Ir": [2.52, 2.52, 2.55, 2.55, 2.64, 2.64], "Al": [2.6, 2.88, 2.92, 2.99, 2.99, 3.11]}, "next_atom_beyond_those_A": 3.96, "Voronoi_volume_A3": 14.5}, "nearest_atom_to_that_site_now_A": 1.8, "Ni_to_that_A": 1.8, "over_the_lowest_form_eV": {"r²SCAN": 0.49}}, {"form": "D", "Ni": {"height_A": 0.57, "neighbours_A": {"Ir": [2.65, 2.65, 2.69, 2.69], "Al": [2.68]}, "next_atom_beyond_those_A": 3.02, "Voronoi_volume_A3": 18.7, "from_the_nearest_Al_site_A": 0.76, "moment_muB": 1.16}, "emptiest_Al_site_before_it_was_emptied": {"height_A": 1.3, "neighbours_A": {"Ir": [2.52, 2.52, 2.55, 2.55, 2.64, 2.64], "Al": [2.6, 2.88, 2.92, 2.99, 2.99, 3.11]}, "next_atom_beyond_those_A": 3.96, "Voronoi_volume_A3": 14.5}, "nearest_atom_to_that_site_now_A": 1.88, "Ni_to_that_A": 1.88, "over_the_lowest_form_eV": {"r²SCAN": 0.71}}, {"form": "E", "Ni": {"height_A": 1.88, "neighbours_A": {"Ir": [2.55, 2.65, 2.71, 2.71, 2.72, 2.77, 2.78, 2.87], "Al": [2.69, 2.91, 3.13, 3.32]}, "next_atom_beyond_those_A": 3.82, "Voronoi_volume_A3": 16.2, "from_the_nearest_Al_site_A": 0.2, "Bader_charge_e": 0.31, "moment_muB": 0.9}, "antisites": ["Ir on Al, 2.5 Å from the empty site"], "element_of_the_empty_site": "Ir", "emptiest_Al_site_before_it_was_emptied": {"height_A": 3.09, "neighbours_A": {"Ir": [2.49, 2.49, 2.6, 2.6, 2.61, 2.61, 2.63, 2.63]}, "next_atom_beyond_those_A": 2.96, "Voronoi_volume_A3": 13.4}, "nearest_atom_to_that_site_now_A": 0.44, "Ni_to_that_A": 2.91, "host_atoms_well_off_their_sites": 1, "over_the_lowest_form_eV": {"r²SCAN": 3.36}}, {"form": "F", "Ni": {"height_A": 1.28, "neighbours_A": {"Al": [2.41, 2.44, 2.62, 2.71], "Ir": [2.45, 2.49, 2.83, 2.91, 2.93]}, "next_atom_beyond_those_A": 3.19, "Voronoi_volume_A3": 16.0, "from_the_nearest_Al_site_A": 2.44, "Bader_charge_e": -0.38, "moment_muB": 0.0}, "antisites": ["Ir on Al, 3.0 Å from the empty site", "Ni on Ir, 2.5 Å from the empty site"], "element_of_the_empty_site": "Al", "emptiest_Al_site_before_it_was_emptied": {"height_A": 1.96, "neighbours_A": {"Ir": [2.53, 2.53, 2.66, 2.66, 2.7, 2.7, 2.72, 2.72], "Al": [2.92, 2.99, 2.99, 3.02, 3.18]}, "next_atom_beyond_those_A": 3.91, "Voronoi_volume_A3": 14.6}, "nearest_atom_to_that_site_now_A": 2.6, "Ni_to_that_A": 2.6, "host_atoms_well_off_their_sites": 1, "over_the_lowest_form_eV": {"r²SCAN": 3.61}}, {"form": "G", "Ni": {"height_A": 1.28, "neighbours_A": {"Al": [2.39, 2.45, 2.57, 2.62], "Ir": [2.42, 2.49, 2.55, 2.82, 2.86, 2.94]}, "next_atom_beyond_those_A": 3.45, "Voronoi_volume_A3": 13.5, "from_the_nearest_Al_site_A": 2.37, "Bader_charge_e": -0.53, "moment_muB": 0.0}, "antisites": ["Ir on Al, 2.5 Å from the empty site", "Ir on Al, 2.5 Å from the empty site", "Ni on Ir, 3.0 Å from the empty site"], "element_of_the_empty_site": "Ir", "emptiest_Al_site_before_it_was_emptied": {"height_A": 1.96, "neighbours_A": {"Ir": [2.53, 2.53, 2.66, 2.66, 2.7, 2.7, 2.72, 2.72], "Al": [2.92, 2.99, 2.99, 3.02, 3.18]}, "next_atom_beyond_those_A": 3.91, "Voronoi_volume_A3": 14.6}, "nearest_atom_to_that_site_now_A": 0.41, "Ni_to_that_A": 2.72, "host_atoms_well_off_their_sites": 2, "over_the_lowest_form_eV": {"r²SCAN": 3.65}}], "main_hops": [{"hop": 1, "between_forms": ["B", "C"], "atoms_that_move_A": [["Ni", 1.69]], "Ni_at_the_top": {"height_A": 0.76, "neighbours_A": {"Al": [2.24, 2.63, 2.78], "Ir": [2.38, 2.55, 2.62]}, "next_atom_beyond_those_A": 3.13, "Voronoi_volume_A3": 16.1, "Bader_charge_e": -0.28, "moment_muB": 0.58}, "top_over_its_two_ends_eV": {"r²SCAN": [0.54, 0.29]}, "top_over_the_lowest_form_eV": {"r²SCAN": 0.78}}, {"hop": 2, "between_forms": ["D", "A"], "atoms_that_move_A": [["Al", 2.84]], "Al_at_the_top": {"height_A": 0.96, "neighbours_A": {"Ir": [2.33, 2.43, 2.44], "Al": [2.53], "Ni": [2.69]}, "next_atom_beyond_those_A": 3.04, "Voronoi_volume_A3": 16.9, "Bader_charge_e": 1.99, "moment_muB": -0.01}, "top_over_its_two_ends_eV": {"r²SCAN": [0.76, 1.48]}, "top_over_the_lowest_form_eV": {"r²SCAN": 1.48}}, {"hop": 3, "between_forms": ["F", "E"], "atoms_that_move_A": [["Ni", 2.4]], "Ni_at_the_top": {"height_A": 1.23, "neighbours_A": {"Al": [2.38, 2.74, 2.87], "Ir": [2.42, 2.49, 2.81, 2.82, 2.88]}, "next_atom_beyond_those_A": 3.25, "Voronoi_volume_A3": 17.3, "Bader_charge_e": -0.03, "moment_muB": 0.51}, "top_over_its_two_ends_eV": {"r²SCAN": [0.09, 0.34]}, "top_over_the_lowest_form_eV": {"r²SCAN": 3.7}}, {"hop": 4, "between_forms": ["one that isn't listed", "one that isn't listed"], "atoms_that_move_A": [["Al", 2.89]], "Al_at_the_top": {"height_A": 3.01, "neighbours_A": {"Ir": [2.29, 2.3, 2.36, 2.5]}, "next_atom_beyond_those_A": 2.93, "Voronoi_volume_A3": 17.3, "Bader_charge_e": 2.2, "moment_muB": -0.0}, "top_over_the_lowest_form_eV": {"r²SCAN": 4.25}}, {"hop": 5, "between_forms": ["F", "G"], "atoms_that_move_A": [["Ir", 2.22]], "Ir_at_the_top": {"height_A": 1.22, "neighbours_A": {"Ir": [2.45, 2.53, 2.8, 2.88], "Al": [2.46, 2.82, 2.88], "Ni": [2.73]}, "next_atom_beyond_those_A": 3.45, "Voronoi_volume_A3": 17.7, "Bader_charge_e": -0.68, "moment_muB": 0.72}, "top_over_its_two_ends_eV": {"r²SCAN": [0.75, 0.71]}, "top_over_the_lowest_form_eV": {"r²SCAN": 4.36}}], "lowest_route_along_[001]": {"hops_in_a_repeat": 6, "repeat_A": {"[001]": 2.99, "[1-30]": 0.0}, "highest_hop": 2, "migration_barrier_eV": {"r²SCAN": 1.48, "PBEsol": 1.6, "RPBE": 1.41}}, "lowest_route_along_[1-30]": {"hops_in_a_repeat": 23, "repeat_A": {"[001]": 0.0, "[1-30]": 9.47}, "highest_hop": 5, "migration_barrier_eV": {"r²SCAN": 4.36, "PBEsol": 4.1, "RPBE": 3.86}}}], "result": {"in the perfect crystal": {"migration_barrier_eV": {"r²SCAN": 2.8, "PBEsol": 3.02, "RPBE": 2.7}}, "along [001]": {"migration_barrier_eV": {"r²SCAN": 1.48, "PBEsol": 1.6, "RPBE": 1.41}}, "along [1-30]": {"migration_barrier_eV": {"r²SCAN": 4.36, "PBEsol": 4.1, "RPBE": 3.86}}, "easiest_direction_less_the_perfect_crystal_eV": {"r²SCAN": -1.33, "PBEsol": -1.42, "RPBE": -1.3}, "with_the_segregation_energy_counted": {"about": "That difference plus the segregation energy is the change in the activation energy of the flux that this defect carries, while it's dilute and in equilibrium with the perfect crystal. A strongly bound one soon fills its sites, and then gains less. Another defect may carry more."}, "log10_rates": {"about": "The common logarithm of (kT/h) exp(−E/kT), per second, with that migration barrier as E. The prefactor is assumed, and entropies and correlation are left out, so it may be off by a few powers of ten. It's for a defect that is already there.", "at_100_C": {"easiest direction": {"r²SCAN": -7.1, "PBEsol": -8.7, "RPBE": -6.2, "spread": 2.5}, "perfect crystal": {"r²SCAN": -24.9, "PBEsol": -27.9, "RPBE": -23.6, "spread": 4.3}}, "at_400_C": {"easiest direction": {"r²SCAN": 2.1, "PBEsol": 1.2, "RPBE": 2.6, "spread": 1.4}, "perfect crystal": {"r²SCAN": -7.8, "PBEsol": -9.5, "RPBE": -7.1, "spread": 2.4}}}}, "structures": {"of": "Ni in place of Al, with one Al vacancy, at the boundary, relaxed in r²SCAN", "cell_A": [[8.9808, 0.0, 0.0], [0.0, 9.4666, 0.0], [0.0, 0.0, 25.6128]], "boundary_at_z_A": 12.81, "symbols": "Ir Ir Ir Ir Ir Ir Ir Ir Ir Al Al Al Al Al Al Al Al Al Al Al Al Al Al Al Ir Ir Ir Ir Ir Ir Ir Ir Ir Ir Ir Ir Ir Ir Ir Ir Ir Ir Ir Ir Ir Ir Ir Ir Ir Ir Ir Ir Ir Ir Ir Ir Ir Ir Ir Ir Ir Ir Ir Ir Ir Ir Ir Ir Ir Ir Ir Ir Ir Ir Ir Ir Ir Ir Ir Ir Ir Ir Ir Ir Ir Ir Ir Ir Ir Ir Ir Ir Ir Al Al Al Al Al Al Al Al Al Al Al Al Al Al Al Al Al Al Al Al Al Al Al Al Al Al Al Al Al Al Al Al Al Al Al Al Al Al Al Al Al Al Al Al Al Al Al Al Al Al Al Al Al Al Al Al Al Al Al Al Al Ni", "lowest_form_A": [[0.0, 9.08, 0.0], [0.0, 6.04, 1.29], [0.0, 6.04, 24.32], [2.99, 9.08, 0.0], [2.99, 6.04, 1.29], [2.99, 6.04, 24.32], [5.99, 9.08, 0.0], [5.99, 6.04, 1.29], [5.99, 6.04, 24.32], [1.5, 4.19, 0.0], [1.5, 1.36, 1.3], [1.5, 7.98, 1.96], [1.5, 7.98, 23.66], [1.5, 1.36, 24.31], [4.49, 4.19, 0.0], [4.49, 1.36, 1.3], [4.49, 7.98, 1.96], [4.49, 7.98, 23.66], [4.49, 1.36, 24.31], [7.48, 4.19, 0.0], [7.48, 1.36, 1.3], [7.48, 7.98, 1.96], [7.48, 7.98, 23.66], [7.48, 1.36, 24.31], [0.0, 3.27, 2.1], [0.0, 0.4, 3.09], [0.0, 7.1, 4.06], [0.0, 4.25, 5.01], [0.0, 1.42, 5.93], [0.0, 8.07, 6.93], [0.0, 5.24, 7.84], [0.01, 2.39, 8.77], [0.02, 9.07, 9.74], [0.02, 6.2, 10.75], [0.01, 3.42, 11.53], [-0.0, 0.53, 12.82], [-0.01, 3.4, 14.09], [-0.01, 6.21, 14.86], [0.01, 9.04, 15.82], [0.0, 2.37, 16.83], [0.0, 5.23, 17.77], [0.0, 8.06, 18.67], [-0.0, 1.4, 19.68], [-0.0, 4.24, 20.6], [-0.0, 7.09, 21.55], [-0.0, 0.39, 22.52], [0.0, 3.26, 23.51], [2.99, 3.27, 2.1], [3.0, 0.4, 3.09], [3.0, 7.1, 4.06], [3.0, 4.25, 5.01], [3.0, 1.42, 5.92], [3.0, 8.07, 6.93], [3.0, 5.25, 7.84], [3.0, 2.4, 8.77], [3.01, 9.06, 9.77], [3.01, 6.22, 10.78], [2.99, 3.41, 11.52], [2.96, 0.62, 12.77], [3.0, 3.37, 14.08], [2.98, 6.16, 14.86], [2.99, 9.04, 15.83], [3.0, 2.38, 16.84], [3.0, 5.23, 17.79], [3.0, 8.05, 18.68], [2.99, 1.4, 19.69], [2.99, 4.24, 20.6], [2.99, 7.09, 21.55], [2.99, 0.39, 22.52], [2.99, 3.26, 23.51], [5.99, 3.26, 2.1], [5.99, 0.4, 3.1], [5.99, 7.1, 4.07], [5.99, 4.25, 5.01], [5.99, 1.42, 5.93], [5.99, 8.07, 6.94], [5.99, 5.25, 7.84], [5.99, 2.4, 8.78], [5.97, 9.06, 9.8], [5.98, 6.25, 10.81], [5.99, 3.43, 11.53], [6.01, 0.5, 12.76], [5.98, 3.38, 14.08], [6.0, 6.16, 14.86], [5.96, 9.05, 15.84], [5.98, 2.38, 16.84], [5.98, 5.23, 17.78], [5.98, 8.05, 18.68], [5.99, 1.4, 19.68], [5.99, 4.24, 20.6], [5.99, 7.09, 21.55], [5.99, 0.39, 22.52], [5.99, 3.26, 23.51], [1.5, 5.19, 3.1], [1.5, 2.36, 4.02], [1.5, 8.97, 5.01], [1.5, 6.18, 5.95], [1.5, 3.32, 6.92], [1.52, 0.52, 7.87], [1.52, 7.14, 8.9], [1.51, 4.31, 9.75], [1.49, 1.45, 10.85], [1.51, 5.33, 12.81], [1.58, 8.11, 13.96], [1.5, 1.47, 14.78], [1.51, 4.31, 15.84], [1.51, 7.11, 16.74], [1.52, 0.49, 17.72], [1.5, 3.31, 18.69], [1.49, 6.16, 19.67], [1.5, 8.96, 20.59], [1.49, 2.36, 21.59], [1.5, 5.18, 22.51], [4.49, 5.19, 3.1], [4.5, 2.36, 4.02], [4.49, 8.97, 5.01], [4.49, 6.18, 5.94], [4.49, 3.32, 6.92], [4.49, 0.51, 7.89], [4.49, 7.13, 8.9], [4.5, 4.33, 9.76], [4.49, 1.48, 10.85], [4.4, 8.15, 11.86], [4.47, 5.26, 12.84], [4.49, 1.4, 14.72], [4.49, 4.29, 15.86], [4.48, 7.13, 16.68], [4.48, 0.5, 17.74], [4.49, 3.31, 18.7], [4.49, 6.16, 19.67], [4.49, 8.96, 20.6], [4.49, 2.36, 21.6], [4.49, 5.18, 22.51], [7.48, 5.19, 3.1], [7.48, 2.36, 4.02], [7.49, 8.97, 5.02], [7.49, 6.18, 5.94], [7.49, 3.32, 6.92], [7.48, 0.51, 7.89], [7.48, 7.12, 8.87], [7.48, 4.33, 9.76], [7.49, 1.49, 10.85], [7.56, 8.16, 11.54], [7.49, 5.27, 12.82], [7.41, 8.13, 14.08], [7.48, 1.46, 14.77], [7.47, 4.31, 15.85], [7.47, 7.11, 16.75], [7.47, 0.49, 17.71], [7.48, 3.31, 18.69], [7.48, 6.16, 19.67], [7.48, 8.96, 20.59], [7.48, 2.36, 21.59], [7.48, 5.18, 22.51], [1.51, 8.12, 11.68]], "top_of_the_easiest_route_A": [[0.0, 9.08, 0.0], [0.0, 6.04, 1.29], [0.0, 6.04, 24.32], [2.99, 9.08, 0.0], [2.99, 6.04, 1.29], [2.99, 6.04, 24.32], [5.99, 9.08, 0.0], [5.99, 6.04, 1.29], [5.99, 6.04, 24.32], [1.5, 4.19, 0.0], [1.5, 1.36, 1.3], [1.5, 7.98, 1.96], [1.5, 7.98, 23.66], [1.5, 1.36, 24.31], [4.49, 4.19, 0.0], [4.49, 1.36, 1.3], [4.49, 7.98, 1.96], [4.49, 7.98, 23.66], [4.49, 1.36, 24.31], [7.48, 4.19, 0.0], [7.48, 1.36, 1.3], [7.48, 7.98, 1.96], [7.48, 7.98, 23.66], [7.48, 1.36, 24.31], [0.01, 3.27, 2.1], [0.01, 0.4, 3.09], [0.01, 7.11, 4.06], [0.02, 4.26, 5.01], [0.02, 1.43, 5.92], [0.03, 8.08, 6.92], [0.03, 5.26, 7.83], [0.04, 2.42, 8.76], [0.06, 9.09, 9.74], [0.06, 6.24, 10.77], [0.03, 3.44, 11.52], [-0.01, 0.6, 12.76], [-0.03, 3.36, 14.08], [-0.05, 6.16, 14.86], [-0.01, 9.03, 15.85], [-0.04, 2.36, 16.85], [-0.03, 5.21, 17.79], [-0.02, 8.03, 18.69], [-0.02, 1.39, 19.69], [-0.02, 4.23, 20.61], [-0.01, 7.08, 21.56], [-0.01, 0.39, 22.52], [-0.01, 3.26, 23.51], [3.0, 3.27, 2.1], [3.0, 0.4, 3.09], [3.01, 7.11, 4.06], [3.01, 4.26, 5.01], [3.02, 1.43, 5.92], [3.02, 8.08, 6.93], [3.02, 5.27, 7.84], [3.02, 2.42, 8.77], [3.0, 9.09, 9.78], [3.05, 6.29, 10.82], [3.02, 3.45, 11.53], [3.0, 0.65, 12.72], [2.97, 3.33, 14.1], [2.94, 6.04, 14.98], [2.95, 9.03, 15.91], [2.96, 2.34, 16.85], [2.97, 5.2, 17.81], [2.97, 8.03, 18.7], [2.98, 1.39, 19.7], [2.98, 4.23, 20.61], [2.98, 7.08, 21.56], [2.99, 0.39, 22.52], [2.99, 3.26, 23.51], [5.99, 3.27, 2.1], [6.0, 0.4, 3.09], [6.0, 7.11, 4.06], [6.0, 4.26, 5.01], [6.01, 1.43, 5.93], [6.01, 8.09, 6.93], [6.01, 5.26, 7.84], [6.02, 2.41, 8.77], [6.04, 9.1, 9.74], [6.05, 6.24, 10.75], [6.02, 3.46, 11.52], [6.02, 0.49, 12.76], [5.96, 3.37, 14.08], [5.94, 6.18, 14.84], [5.94, 9.03, 15.82], [5.96, 2.36, 16.84], [5.96, 5.21, 17.78], [5.96, 8.04, 18.68], [5.97, 1.39, 19.68], [5.97, 4.23, 20.61], [5.97, 7.08, 21.55], [5.98, 0.39, 22.52], [5.98, 3.26, 23.51], [1.5, 5.19, 3.1], [1.51, 2.37, 4.01], [1.51, 8.98, 5.01], [1.52, 6.19, 5.94], [1.52, 3.34, 6.91], [1.53, 0.54, 7.86], [1.54, 7.15, 8.9], [1.54, 4.35, 9.76], [1.5, 1.5, 10.83], [1.51, 5.32, 12.85], [1.47, 1.39, 14.75], [1.43, 4.23, 15.88], [1.45, 7.1, 16.72], [1.46, 0.48, 17.76], [1.48, 3.29, 18.7], [1.48, 6.15, 19.68], [1.48, 8.94, 20.6], [1.48, 2.35, 21.6], [1.49, 5.18, 22.52], [4.5, 5.19, 3.1], [4.51, 2.37, 4.01], [4.51, 8.98, 5.01], [4.51, 6.19, 5.94], [4.51, 3.34, 6.91], [4.5, 0.53, 7.87], [4.51, 7.15, 8.86], [4.51, 4.36, 9.76], [4.52, 1.53, 10.82], [4.61, 8.21, 11.53], [4.48, 5.25, 12.85], [3.46, 7.97, 13.77], [4.47, 1.4, 14.75], [4.48, 4.25, 15.88], [4.46, 7.1, 16.73], [4.47, 0.47, 17.74], [4.47, 3.29, 18.7], [4.47, 6.15, 19.68], [4.47, 8.94, 20.6], [4.48, 2.35, 21.6], [4.48, 5.17, 22.52], [7.49, 5.19, 3.1], [7.5, 2.37, 4.01], [7.5, 8.98, 5.01], [7.5, 6.19, 5.94], [7.51, 3.34, 6.91], [7.54, 0.54, 7.86], [7.54, 7.14, 8.85], [7.53, 4.34, 9.75], [7.51, 1.52, 10.85], [7.59, 8.18, 11.53], [7.5, 5.27, 12.83], [7.48, 8.12, 14.09], [7.47, 1.44, 14.78], [7.45, 4.32, 15.84], [7.46, 7.09, 16.74], [7.46, 0.45, 17.7], [7.46, 3.29, 18.7], [7.46, 6.15, 19.68], [7.47, 8.94, 20.6], [7.47, 2.35, 21.6], [7.48, 5.17, 22.52], [1.49, 8.11, 11.93]]}, "notes_on_the_results": {"doubts": ["For Ni in place of Al, with one Al vacancy, at the boundary: its route along [1-30] passes a form with an atom on another element's site, and such routes weren't sought systematically."]}, "run_times": ["search for forms and paths on the learned potential PET-MAD, 3 runs (155 atoms): 23 to 3,410 s each on 16 vCPUs (AMD EPYC, AMD EPYC 9755).", "r²SCAN relaxations of forms, paths and saddles in the DFT code, 28 runs (155 atoms): 23 to 272 s each on one H100.", "force constants on the learned potential PET-MAD, from which DFT's optimiser starts, 24 runs (155 atoms): 35 to 175 s each on 8 vCPUs (AMD EPYC, AMD EPYC 9755, Intel Xeon).", "search for forms and paths on the learned potential PET-MAD, 17 runs (127 to 155 atoms): 2 to 632 s each on 8 vCPUs (AMD EPYC, AMD EPYC 9755, Intel Xeon).", "r²SCAN single point, with a search for lower electronic states, in the DFT code, 20 runs (127 to 432 atoms): 41 to 339 s each on one H100.", "PBEsol stresses of the perfect crystal, for its lattice, in the DFT code (2 atoms): 8 s on 16 vCPUs (AMD EPYC).", "PBEsol single point, with a search for lower electronic states, in the DFT code, 7 runs (127 to 156 atoms): 21 to 24 s each on one H100.", "RPBE stresses of the perfect crystal, for its lattice, in the DFT code (2 atoms): 8 s on 16 vCPUs (AMD EPYC).", "RPBE single point, with a search for lower electronic states, in the DFT code, 7 runs (127 to 156 atoms): 20 to 35 s each on one H100.", "r²SCAN single point, with a search for lower electronic states, in the DFT code, 2 runs (128 to 156 atoms): 322 to 903 s each on 16 vCPUs (AMD EPYC).", "r²SCAN relaxations of forms, paths and saddles in the DFT code, 6 runs (127 atoms): 528 to 1,728 s each on 16 vCPUs (AMD EPYC 9755, Intel Xeon 6975P-C).", "r²SCAN relaxation (127 atoms): 749 s on 8 vCPUs (AMD EPYC 9755).", "r²SCAN relaxation (431 atoms): 61 s on one H100."]}